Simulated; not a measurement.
{"material": "amorphous SiO₂/largely crystalline HfO₂ with an oxide layer of 75% Li and 25% Pb", "family": "dipole layers between amorphous silica and largely crystalline hafnia", "design": {"dopant": "Li", "codopant": "Pb", "share": 25}, "added_cations_1e14_per_cm2": {"Li": 5.44, "Pb": 1.81}, "method": "Learned potentials made this structure. NEP89 quenched the two films, and PET-MAD relaxed them, and then, with every mass set to 25 u, melted the middle of the stack at 5000 K, held it at 3200 K for 4.5 ps, cooled it to 1400 K in 9 ps and then to 100 K, and relaxed it. r²SCAN at 500 eV (PAW, Γ point, dipole correction) then relaxed it for up to 12 steps, towards 0.12 eV/Å. Atoms tagged 0 stayed where the potentials put them, and those tagged 2 moved as one body. The undoped stacks' and crystalline oxides' values were calculated beforehand in the DFT code, with the same PAW files. A threshold shift is the vacuum step of a blank, which is the same stack with a layer of HfO₂, less this stack's.", "check_against_measurements": "This method missed its check: for six elements, differences between mean shifts were 0.32 V off, where 0.25 was allowed and predicting no change gives 0.44. That supports a large change's direction, and not its size. The other quantities are unchecked. No measured shift was compared for Li. No measured shift was compared for Pb.", "limits": "There is no silicon channel, gate metal or fixed charge, and the layer was put at the interface by hand. The potentials have no explicit long-range electrostatics. PET-MAD's energies favour large dipoles more than r²SCAN's do, so it probably exaggerates differences between layers. The slab's free faces can set its gap. The melt's height is fixed by an assumed volume for each oxide, which the added thickness mostly repeats.", "note": "This is one small glass. Its step scatters from glass to glass by 0.6 to 1.2 V, depending on the layer, so only the mean of many is a prediction. A state's shares are as the DFT code divides it among the atoms, and another division would give other shares.", "zero_of_the_shifts": "The blank only adds HfO₂ to HfO₂, which should shift nothing, yet its vacuum step lies 0.26 ± 0.05 V from that of the stack with no layer, for an unknown cause. So the zero of these shifts is unsure by about that much, and those from the blank were mostly more negative than the measured ones.", "threshold_shift_of_all_cells_V": {"mean": -0.996, "standard_error": 0.079, "cells": 126, "mean_from_the_stack_with_no_layer": -0.726}, "r2SCAN": {"vacuum_step_hafnia_less_silica_eV": 0.246, "slab_gap_eV": 3.77, "highest_filled_state_shares": {"Si": 0.0, "O": 0.95, "Hf": 0.05, "Li": 0.0, "Pb": 0.0}, "lowest_empty_state_shares": {"Si": 0.11, "O": 0.49, "Hf": 0.0, "Li": 0.0, "Pb": 0.4}, "threshold_shift_V": -2.221, "largest_force_left_eV_per_angstrom": 0.077, "dopants": {"Li": {"effective_coordination_number": 3.05, "oxygen_bond_angstrom": 1.963, "share_of_its_oxygens_on_Si": 0.4, "share_of_its_oxygens_on_Hf": 0.8}, "Pb": {"effective_coordination_number": 2.74, "oxygen_bond_angstrom": 2.304, "share_of_its_oxygens_on_Si": 0.5, "share_of_its_oxygens_on_Hf": 0.5}}, "Si_O_Si_bridges": 43, "oxygens_on_one_Si": 10, "O_O_bonds": 0}, "structure_from_the_learned_potentials": {"cell_angstrom": [10.5, 10.5, 28.0], "elements": "Si Si O O O Si O Si Si O O Si O O Si O O O O O O Si O O Si Si Si Si O O O Si O O O O Si O Si O O O O O Si O O O Si O O Si O Si O O Si O O O Si O Si O O O O O Si O Si O O O O Hf O Hf O Hf O O Hf O Hf Hf O O Hf O O O Hf O Hf O Hf O O O Hf O Hf O Hf Hf O Hf O O O O O O O O O O O O Hf O O O O Hf Hf O O Hf O O O Hf Hf Hf O Hf O O Hf O O O Li O Li O Li Pb Li O Li Li O Pb O", "tags": "0110110001000111101101101011110110011101111111001001001110100000110001002121111122221222211212122111112211122121112121212212121212222122211122111111111111111", "positions_angstrom": [[5.265, 9.789, 6.196], [7.551, 5.776, 9.207], [0.775, 1.952, 17.626], [4.364, 3.748, 6.601], [8.621, 5.307, 10.335], [1.185, 1.699, 14.023], [2.082, 4.79, 7.252], [4.171, 7.804, 8.209], [0.012, 1.104, 6.923], [3.52, 9.682, 11.939], [4.382, 6.175, 7.929], [0.307, 8.926, 5.931], [2.952, 1.602, 7.406], [8.839, 2.643, 15.464], [9.194, 8.675, 11.333], [8.114, 3.416, 13.105], [6.809, 5.588, 12.311], [5.263, 8.869, 7.574], [10.088, 3.116, 10.983], [9.261, 10.249, 11.533], [6.665, 4.502, 8.722], [3.77, 8.186, 11.36], [1.81, 2.934, 9.125], [0.81, 10.486, 6.035], [9.608, 10.105, 15.06], [8.231, 9.89, 6.168], [1.044, 6.728, 12.145], [6.586, 7.028, 11.599], [2.859, 3.925, 12.666], [1.836, 1.211, 12.582], [0.596, 0.721, 8.421], [6.845, 3.958, 12.322], [0.167, 2.98, 13.7], [3.448, 6.298, 5.56], [4.139, 8.991, 5.27], [8.173, 10.44, 14.347], [3.001, 0.675, 11.591], [6.853, 3.123, 10.862], [2.056, 1.378, 8.739], [1.039, 6.216, 13.648], [9.237, 8.259, 9.753], [9.61, 8.446, 15.25], [6.574, 6.818, 9.988], [5.419, 3.571, 12.99], [10.065, 4.568, 10.32], [4.189, 1.761, 11.67], [1.498, 8.148, 5.14], [10.365, 4.466, 8.728], [9.25, 3.617, 14.281], [6.758, 9.815, 5.51], [2.825, 8.132, 7.351], [5.786, 3.492, 9.634], [8.307, 6.558, 8.021], [2.994, 7.885, 5.743], [3.975, 8.149, 9.756], [2.59, 0.567, 10.005], [4.125, 3.385, 11.957], [8.932, 0.849, 6.56], [10.455, 7.922, 12.007], [9.318, 9.075, 5.242], [3.603, 5.219, 6.821], [0.397, 2.699, 6.812], [4.455, 2.186, 7.208], [5.073, 0.924, 6.37], [4.542, 4.079, 10.492], [0.638, 5.486, 11.136], [5.297, 2.321, 8.606], [10.45, 8.149, 7.35], [1.056, 3.74, 7.921], [5.159, 7.652, 12.048], [9.045, 8.014, 8.179], [8.076, 9.159, 7.601], [2.078, 5.604, 22.8], [1.917, 7.459, 15.918], [9.073, 5.603, 22.796], [8.926, 8.618, 17.402], [0.895, 4.937, 16.658], [2.342, 8.403, 17.627], [9.224, 5.176, 14.722], [7.354, 0.741, 18.85], [9.066, 2.794, 22.856], [2.072, 0.353, 22.806], [0.324, 1.645, 22.434], [0.328, 0.391, 20.85], [7.386, 1.292, 15.747], [9.08, 9.482, 21.336], [9.078, 0.354, 22.808], [0.323, 3.118, 21.048], [3.825, 6.893, 22.432], [7.245, 7.501, 18.171], [4.166, 7.133, 17.511], [5.575, 8.043, 22.859], [7.328, 5.536, 18.626], [5.571, 0.353, 22.792], [0.197, 6.484, 15.453], [7.333, 0.386, 20.85], [2.076, 4.231, 21.329], [6.752, 4.855, 16.869], [1.94, 4.254, 19.008], [3.596, 2.16, 17.77], [5.468, 3.226, 17.451], [3.932, 9.723, 17.159], [9.07, 4.228, 21.33], [7.311, 5.64, 20.85], [0.484, 5.586, 18.675], [4.022, 0.489, 18.773], [9.128, 1.59, 19.165], [5.568, 4.233, 21.333], [2.078, 2.795, 22.857], [9.672, 6.728, 17.342], [2.075, 8.045, 22.858], [0.425, 9.101, 17.62], [2.158, 10.046, 19.154], [5.601, 9.645, 19.203], [7.33, 8.364, 21.047], [5.607, 1.751, 19.052], [5.57, 5.601, 22.811], [8.92, 9.574, 19.165], [3.813, 0.384, 20.845], [9.102, 4.63, 19.085], [5.576, 9.475, 21.329], [5.568, 2.793, 22.857], [1.818, 7.016, 18.914], [3.826, 8.36, 21.039], [9.353, 0.149, 16.595], [3.82, 1.644, 22.426], [2.11, 3.264, 17.006], [3.822, 3.108, 21.031], [5.668, 4.502, 19.16], [7.324, 6.893, 22.434], [0.328, 8.364, 21.037], [0.33, 5.641, 20.845], [7.318, 3.113, 21.038], [0.168, 0.418, 18.664], [0.328, 6.897, 22.428], [2.077, 9.481, 21.331], [3.829, 5.637, 20.848], [5.649, 8.484, 17.258], [2.216, 2.257, 15.123], [6.307, 7.783, 15.518], [7.321, 1.647, 22.428], [9.08, 8.043, 22.86], [5.628, 2.116, 15.63], [7.023, 10.112, 17.057], [1.128, 3.752, 12.212], [7.787, 8.057, 12.03], [7.355, 5.983, 15.516], [0.396, 0.335, 14.45], [4.103, 2.888, 14.76], [8.888, 1.408, 10.189], [3.558, 5.904, 18.985], [2.522, 7.25, 11.73], [7.255, 8.734, 14.144], [9.244, 2.872, 17.773], [7.386, 2.297, 17.503], [3.967, 6.25, 15.331], [3.898, 4.257, 16.392]]}, "structure_after_r2SCAN": {"cell_angstrom": [10.5, 10.5, 28.0], "elements": "Si Si O O O Si O Si Si O O Si O O Si O O O O O O Si O O Si Si Si Si O O O Si O O O O Si O Si O O O O O Si O O O Si O O Si O Si O O Si O O O Si O Si O O O O O Si O Si O O O O Hf O Hf O Hf O O Hf O Hf Hf O O Hf O O O Hf O Hf O Hf O O O Hf O Hf O Hf Hf O Hf O O O O O O O O O O O O Hf O O O O Hf Hf O O Hf O O O Hf Hf Hf O Hf O O Hf O O O Li O Li O Li Pb Li O Li Li O Pb O", "tags": "0110110001000111101101101011110110011101111111001001001110100000110001002121111122221222211212122111112211122121112121212212121212222122211122111111111111111", "positions_angstrom": [[5.265, 9.789, 6.196], [7.576, 5.756, 9.208], [0.844, 1.272, 17.646], [4.364, 3.748, 6.601], [8.645, 5.289, 10.325], [1.159, 1.222, 13.982], [2.082, 4.79, 7.252], [4.171, 7.804, 8.209], [0.012, 1.104, 6.923], [3.699, 9.626, 11.861], [4.382, 6.175, 7.929], [0.307, 8.926, 5.931], [2.952, 1.602, 7.406], [8.717, 1.999, 15.274], [9.189, 8.64, 11.349], [8.112, 3.13, 13.007], [6.878, 5.447, 12.304], [5.263, 8.869, 7.574], [10.218, 3.271, 11.111], [9.151, 10.216, 11.538], [6.665, 4.502, 8.722], [3.82, 8.087, 11.391], [1.808, 2.927, 9.123], [0.81, 10.486, 6.035], [9.713, 9.494, 15.047], [8.231, 9.89, 6.168], [1.026, 6.72, 12.128], [6.622, 6.897, 11.609], [2.839, 3.882, 12.675], [1.812, 0.894, 12.509], [0.596, 0.721, 8.421], [6.857, 3.814, 12.311], [0.138, 2.502, 13.698], [3.448, 6.298, 5.56], [4.139, 8.991, 5.27], [8.262, 9.765, 14.352], [3.047, 0.563, 11.537], [6.854, 3.05, 10.818], [2.056, 1.378, 8.739], [0.837, 5.884, 13.475], [9.259, 8.246, 9.756], [9.736, 7.829, 15.226], [6.578, 6.766, 9.994], [5.429, 3.467, 12.984], [10.139, 4.65, 10.321], [4.153, 1.719, 11.669], [1.498, 8.148, 5.14], [10.365, 4.466, 8.728], [9.196, 3.089, 14.248], [6.758, 9.815, 5.51], [2.825, 8.132, 7.351], [5.787, 3.486, 9.634], [8.307, 6.558, 8.021], [2.994, 7.885, 5.743], [3.959, 8.051, 9.771], [2.63, 0.518, 9.951], [4.105, 3.335, 11.979], [8.932, 0.849, 6.56], [10.487, 7.971, 12.054], [9.318, 9.075, 5.242], [3.603, 5.219, 6.821], [0.397, 2.699, 6.812], [4.455, 2.186, 7.208], [5.073, 0.924, 6.37], [4.55, 4.045, 10.518], [0.712, 5.708, 10.887], [5.297, 2.321, 8.606], [10.45, 8.149, 7.35], [1.056, 3.74, 7.921], [5.186, 7.491, 12.059], [9.045, 8.014, 8.179], [8.076, 9.159, 7.601], [2.158, 4.841, 22.788], [2.048, 6.753, 15.861], [9.154, 4.841, 22.784], [8.99, 7.946, 17.365], [0.986, 4.276, 16.63], [2.426, 7.697, 17.601], [9.259, 4.6, 14.801], [7.445, 0.016, 18.852], [9.147, 2.032, 22.844], [2.153, -0.409, 22.794], [0.405, 0.883, 22.422], [0.409, -0.371, 20.838], [7.421, 0.582, 15.744], [9.16, 8.72, 21.324], [9.159, -0.408, 22.795], [0.404, 2.355, 21.035], [3.906, 6.131, 22.42], [7.345, 6.772, 18.192], [4.262, 6.408, 17.521], [5.655, 7.281, 22.847], [7.397, 4.813, 18.635], [5.651, -0.41, 22.78], [0.285, 5.878, 15.455], [7.414, -0.376, 20.838], [2.157, 3.468, 21.316], [6.822, 4.139, 16.881], [2.011, 3.552, 18.987], [3.658, 1.43, 17.753], [5.548, 2.504, 17.467], [4.029, 8.998, 17.145], [9.151, 3.466, 21.318], [7.392, 4.877, 20.838], [0.551, 4.891, 18.655], [4.098, -0.236, 18.762], [9.212, 0.854, 19.192], [5.649, 3.471, 21.32], [2.158, 2.033, 22.844], [9.769, 6.069, 17.316], [2.156, 7.283, 22.846], [0.52, 8.413, 17.558], [2.243, 9.304, 19.134], [5.683, 8.908, 19.184], [7.41, 7.601, 21.035], [5.689, 1.015, 19.031], [5.651, 4.839, 22.798], [9.028, 8.844, 19.14], [3.894, -0.378, 20.832], [9.182, 3.909, 19.052], [5.656, 8.712, 21.317], [5.648, 2.031, 22.844], [1.894, 6.308, 18.88], [3.907, 7.598, 21.027], [9.462, -0.485, 16.584], [3.901, 0.882, 22.414], [2.175, 2.594, 17.049], [3.903, 2.345, 21.019], [5.742, 3.759, 19.155], [7.405, 6.13, 22.422], [0.409, 7.601, 21.025], [0.41, 4.878, 20.833], [7.398, 2.351, 21.025], [0.262, -0.299, 18.653], [0.409, 6.135, 22.416], [2.157, 8.719, 21.318], [3.91, 4.874, 20.836], [5.747, 7.758, 17.288], [2.218, 1.716, 15.08], [6.486, 7.084, 15.561], [7.401, 0.885, 22.416], [9.161, 7.281, 22.847], [5.661, 1.376, 15.621], [7.144, 9.371, 17.061], [1.055, 3.842, 12.55], [7.84, 7.896, 12.031], [7.466, 5.327, 15.594], [0.426, -0.188, 14.37], [4.128, 2.148, 14.884], [9.004, 1.505, 10.333], [3.621, 5.176, 18.982], [2.54, 7.267, 11.896], [7.492, 8.028, 14.242], [9.312, 2.178, 17.9], [7.48, 1.574, 17.485], [4.117, 5.528, 15.345], [3.983, 3.539, 16.405]]}, "run_times": ["melt and quench of 2 cells with the learned potential PET-MAD, 64 runs (157 atoms): 3,296 to 5,521 s each on 4 vCPUs (AMD EPYC, Intel Xeon).", "r²SCAN relaxation, 126 runs (157 atoms): 100 to 691 s each on 16 vCPUs (AMD EPYC, Intel Xeon).", "HSE06 single point, 4 runs (157 atoms): 333 to 671 s each on 16 vCPUs (AMD EPYC, Intel Xeon)."]}